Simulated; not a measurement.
{"formula": "Tc2O5", "space_group": "C2/c", "property": "orbital make-up of the electronic states", "method": {"name": "r²SCAN, with Löwdin's projections of the states", "program": "our DFT code", "known_error": "In our tests on 61 crystals, our DFT code and VASP agreed within 0.05 eV on a centre and 1 point on a share nine times in ten, but another choice of orbitals often changes a share by 10 to 60% of itself, and typically moves a centre by 0.1 eV, or by 0.3 for an early metal's d and 0.7 for a metal's p."}, "notes": ["Our DFT code projects the states on free atoms' orbitals, made orthogonal by Löwdin's method, and our own script averages over energy, so counts and shares are approximate.", "A shell's centre is the mean energy of the middle 80% of its filled states, over all its element's atoms, and its marks are the means around their 10% and 90% points. Its count includes its share of the bonds, so a formally empty shell has one too.", "What a shell has below the lowest energy that is counted, as in the 2s bands of N, O and F, is left out, so its count can be short.", "Energies are from the Fermi level, and states are counted down to −12 eV. A shell may have gaps between its marks, so its centre is a mean and needn't be a level. Weight in a distant band can pull a mark far out, and the centre too.", "Densities of states are of both spins, and are converged to about 5%, except beside narrow peaks and in dips. Those at the Fermi level are averaged over about 0.1 eV, so beside a steep edge they take in its tail.", "The rest of the states lies in shells that aren't named, such as most elements' outer s, or in no orbital, as between the atoms. Most metals' empty p shells aren't projected on, so their neighbours' counts and shares take in part of that weight.", "The remaining notes are on the crystal's structure and ground state.", "Without a U, r²SCAN can turn an insulating oxide or halide with moments into a metal.", "r²SCAN can give a metal moments that are too large, or that the real one lacks, and can choose the wrong order."], "values": {"filled_shells": {"Tc 4d": {"electrons_per_atom": 4.6, "centre_eV": -4.61, "lower_mark_eV": -8.0, "upper_mark_eV": -0.5}, "O 2p": {"electrons_per_atom": 4.7, "centre_eV": -4.86, "lower_mark_eV": -7.7, "upper_mark_eV": -2.4}}, "states_at_the_fermi_level_per_eV_per_atom": 0.5, "mean_states_per_eV_per_atom_in_ranges_from_the_fermi_level": {"−1.5 to 0 eV": 0.38, "−0.3 to 0 eV": 0.4, "0 to 0.3 eV": 0.46, "0 to 1.5 eV": 0.53}, "shares_at_the_fermi_level_percent": {"Tc 4d": 62, "O 2p": 36, "the rest": 2}, "states_at_the_fermi_level_per_eV_per_atom_of_its_element": {"Tc 4d": 1.08, "O 2p": 0.25}}, "structure": {"cell": {"a": 12.425, "b": 4.73, "c": 5.36, "beta": 102.23}, "sites": [["Tc", "8f", 0.1416, 0.2462, 0.2842], ["O", "4e", 0, 0.3919, 0.25], ["O", "8f", 0.1085, 0.0536, 0.9824], ["O", "8f", 0.2029, 0.4269, 0.6347]], "relaxed_in": "r²SCAN", "starting_structure": "a calculated one from the Alexandria database"}, "ground_state": {"method": "r²SCAN", "program": "our DFT code", "energy_above_hull_meV_per_atom": 18, "magnetic_order": "antiferromagnetic"}, "notes_on_the_results": {"notes": ["Within 1.5 eV of the Fermi level the density of states, per eV and atom and averaged over about 0.1 eV, is highest (0.78) at the upper end of that range. Unaveraged, it is under 0.002, as in a gap or a very light band, from about −2.08 to −1.48 eV."]}, "run_times": {"this_property": ["Our DFT code, r²SCAN single point with density of states (14 atoms, 448 k-points, 2,925-point k-mesh for the density of states, spin-polarised): 7.1 min on 16 vCPUs (Intel Xeon)."]}}